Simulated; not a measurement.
{"formula": "Fr2Al2As2O7", "space_group": "Imm2", "property": "refractive index and optical absorption", "method": {"name": "r²SCAN by independent particles, moved to HSE06's gap, without excitons, local fields, phonons or spin–orbit coupling", "program": "dft", "known_error": "In our tests on 54 crystals with direct gaps over 1.2 eV, it missed the refractive index measured below the gap by 3% on average, while Abbe numbers were about a quarter too high, and absorption near the edge was often only half the measured."}, "notes": ["Coordinates of k are in the reciprocal axes of the conventional cell.", "The remaining notes are on the crystal's structure and ground state.", "Nearly all the compounds of Fr from which the hull is built are copies of like elements' compounds, so a missing competing phase is likelier than usual.", "The gap in r²SCAN is typically 20 to 30% too narrow, by our tests."], "values": {"refractive_index_at_long_wavelengths": 1.72, "electronic_permittivity": 2.96, "refractive_index_at_589_nm": 1.75, "refractive_index_at_589_nm_by_polarisation": {"along a": 1.76, "along b": 1.72, "along c": 1.76}, "birefringence_at_long_wavelengths": 0.044, "birefringence_at_589_nm": 0.049, "abbe_number": 39, "onset_of_direct_absorption_at_1_per_μm_eV": 5.02, "onset_above_band_gap_eV": 0.26, "onset_of_direct_absorption_at_10_per_μm_eV": 5.51, "direct_absorption_at_589_nm_per_μm": 0, "efficiency_of_an_ideal_solar_cell_0.5_μm_thick_by_direct_absorption_percent": 0.0}, "structure": {"cell": {"a": 5.505, "b": 10.212, "c": 8.923}, "sites": [["Fr", "2a", 0, 0, 0], ["Fr", "2b", 0, 0.5, 0.1423], ["Al", "4d", 0, 0.161, 0.4071], ["As", "4d", 0, 0.301, 0.7262], ["O", "2a", 0, 0, 0.3496], ["O", "4d", 0, 0.1648, 0.6054], ["O", "8e", 0.2429, 0.251, 0.8428]], "relaxed_in": "r²SCAN", "starting_structure": "a guess, made by putting other elements into another crystal's structure, with its cell estimated from like compounds, by learned potentials and a fit to DFT's volumes"}, "ground_state": {"method": "r²SCAN", "program": "dft", "energy_above_hull_meV_per_atom": 0, "magnetic_order": "none"}, "notes_on_the_results": {"notes": ["Every transition is moved up by 0.76 eV, which makes the least direct gap 4.82 eV, as in HSE06. The band gap in HSE06 is 4.76 eV, and without phonons nothing is absorbed between the two.", "The transition across r²SCAN's least direct gap, at a point near k = (0, 0, 0.76), is weak: its Kane energy 2|p|²/m is 0.24 eV, as a mean over polarisations (0.00 along a, 0.71 along b and 0.00 along c). The first transition at that point whose mean Kane energy is 1 eV or more lies 0.65 eV higher.", "Some polarisation reaches 1 per μm at 4.84 eV, and at 5.33 eV all of them do, a spread of 0.49 eV. By axis, it is first reached at 5.33 eV along a, 4.84 eV along b and 5.11 eV along c.", "Up to 12 eV, the mean ε₂, smoothed by 0.1 eV, has 5 peaks, of which the lowest in energy and the most prominent are 2.3 at 6.0 eV, 2.0 at 6.9 eV, 2.0 at 8.1 eV and 3.0 at 11.3 eV.", "The onsets share the error of HSE06's gap. In our tests on crystals other than halides to which it gave 4 to 6 eV, HSE06 missed 14 measured band gaps by 0.4 eV on average, nearly always too narrow, and 28 edges of absorption by as much, either way."]}, "run_times": {"this_property": ["HSE06 single point with band energies (13 atoms, 32 k-points, bands at 3 k-points): 25 s on 16 vCPUs (Intel Xeon).", "r²SCAN single point with independent-particle optics, 2 runs (13 atoms, 75 k-points): 61 s (1 k-point for the optics, 27 empty bands) and 7.2 min (50 empty bands, k·p interpolation between the k-points) on 4 vCPUs (Intel Xeon).", "Together these used 39 vCPU-minutes."]}}